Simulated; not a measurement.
{"formula": "Sr3CaTi4O12", "space_group": "C2", "property": "Bader charges", "method": {"name": "r²SCAN, with Bader's analysis of the density", "program": "our DFT code", "known_error": "In our tests on over 100 crystals, our DFT code's and VASP's mean charges of an element differed by 0.01 e in the median, and by about 0.3 e at most, in perchlorates, where our DFT code's match a calculation with all the electrons."}, "notes": ["A Bader charge is not an oxidation state: in a salt it's usually smaller, and in an alloy it also counts how the atoms share the space.", "Our own script averages the atoms' charges, and gives any maximum of the density on a bond between two like atoms of a non-metal or metalloid to those atoms.", "The remaining notes are on the crystal's structure and ground state.", "The gap in r²SCAN is typically 20 to 30% too narrow, by our tests."], "values": {"mean_charges_e": {"Sr": 1.62, "Ca": 1.63, "Ti": 2.33, "O": -1.32}, "mean_basin_volumes_Å3": {"Sr": 15.2, "Ca": 12.0, "Ti": 6.7, "O": 12.6}}, "structure": {"cell": {"a": 9.505, "b": 5.522, "c": 9.495, "beta": 109.28}, "sites": [["Sr", "2a", 0, 0, 0], ["Sr", "4c", 0.2499, 1.0025, 0.7498], ["Ca", "2b", 0, 0.4925, 0.5], ["Ti", "4c", 0.1251, 0.4971, 0.873], ["Ti", "4c", 0.1259, 0.9956, 0.3763], ["O", "2a", 0, 0.4681, 0], ["O", "2b", 0, 0.9411, 0.5], ["O", "4c", 0.0133, 0.2571, 0.7363], ["O", "4c", 0.0134, 0.7553, 0.2415], ["O", "4c", 0.2271, 0.2718, 0.5088], ["O", "4c", 0.2398, 0.761, 0.0085], ["O", "4c", 0.25, 0.5491, 0.7489]], "relaxed_in": "r²SCAN", "starting_structure": "a calculated one from the Materials Project"}, "ground_state": {"method": "r²SCAN", "program": "our DFT code", "energy_above_hull_meV_per_atom": 10, "magnetic_order": "none"}, "run_times": {"this_property": ["Our DFT code, r²SCAN single point with Bader charges (20 atoms, 192 k-points): 22 s on 16 vCPUs (AMD EPYC)."]}}